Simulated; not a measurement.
{"formula": "La3YO6", "space_group": "Ia-3", "property": "point defect", "of": {"defect": "Mg on La's site"}, "method": {"name": "r²SCAN supercell at one k-point, searched from several starting structures in PBEsol, relaxed in VASP, given its energies by single points in our DFT code, corrected for its size, and set against HSE06's band edges", "program": "VASP 6.6.1 for the supercells' structures, with our DFT code for their energies, our DFT code for the band edges and the permittivity, and pydefect 0.10.1 for the correction", "known_error": "Twenty-four acceptors' levels were 0.26 eV from measured ones on average, and mostly too deep, and localised holes were up to 0.8 eV too deep; formation energies were 0.5 eV off for Schottky and Frenkel pairs, nearly all in halides, and a like calculation of neutral oxygen vacancies was 0.8 eV off. All those tests but the oxygen vacancies' had VASP's energies for the supercells, and not our DFT code's. The cells weren't relaxed again in our DFT code, which would usually change the energies only slightly. A capture's relaxation and emission peak are more sensitive to that."}, "notes": ["The remaining notes are on the crystal's structure and ground state.", "The gap in r²SCAN is typically 20 to 30% too narrow, by our tests."], "caution": "Some of these results are doubtful; see the notes after them.", "structure": {"cell": {"a": 11.192}, "sites": [["La", "24d", 0.2815, 0, 0.25], ["Y", "8a", 0, 0, 0], ["O", "48e", 0.0954, 0.1343, 0.6266]], "relaxed_in": "r²SCAN", "starting_structure": "an ordered model of a disordered alloy, made by putting other elements into a structure from the Materials Project or the Crystallography Open Database and relaxing it with the learned potential PET-OMat"}, "values": {"host_band_gap_eV": 4.52, "stable_charges": [2, 1, 0, -1], "transition_levels": [{"charges": "+2/+1", "above_valence_band_eV": 0.92, "below_conduction_band_eV": 3.61}, {"charges": "+1/0", "above_valence_band_eV": 1.02, "below_conduction_band_eV": 3.51}, {"charges": "0/-1", "above_valence_band_eV": 1.07, "below_conduction_band_eV": 3.45, "kind": "hole localised at the defect"}], "formation_energy_with_fermi_level_at_valence_band_top_eV": {"+2": 0.84, "+1": 1.75, "0": 2.77, "-1": 3.84}, "formation_energy_with_fermi_level_in_mid_gap_eV": 1.58, "growth_for_these_energies": {"favours_the_defect": "most", "chemical_potentials_from_elements_at_0_K_eV": {"Mg": -4.85, "La": -7.56}, "in_equilibrium_with": ["the phases into which the crystal would decompose, in its place", "O₂ gas at 1000 K and 1 bar", "solid La₂O₃ from the Materials Project", "solid MgO from the Materials Project"]}, "unpaired_electrons": {"+2": 1, "+1": 0, "0": 1, "-1": 0}, "capture_of_a_carrier": {"charge_before": 0, "captures": "electron", "zero_phonon_line_eV": 3.45, "relaxation_energy_eV": 1.3, "mean_phonon_energy_meV": 52, "huang_rhys_factor": 25.2, "classical_barrier_to_nonradiative_capture_eV": 0.88, "emission_peak_if_radiative_eV": 2.14, "emission_width_at_300_K_eV": 0.7}}, "ground_state": {"method": "r²SCAN", "program": "our DFT code", "energy_above_hull_meV_per_atom": 23, "magnetic_order": "none"}, "notes_on_the_results": {"notes": ["Charges from +3 to −1 were calculated, in a supercell of 80 atoms whose images lie 11.2 Å apart. There, at one mean-value k-point, away from Γ, VASP relaxed 35 defect structures with PBEsol, and then, with r²SCAN, the best at each charge that the defect held. A relaxation stops, often at its first step in the second functional, once it is predicted to gain under 4 meV more in the first or 8 meV in the second, and that gain is counted. One that runs out of steps may have up to 50 meV left. The size correction (after Kumagai and Oba) uses a static permittivity of 16.4.", "Aligned by the mean electrostatic potential, HSE06's valence-band top lies 0.69 eV below r²SCAN's, and its conduction-band bottom 0.33 eV above r²SCAN's, whose gap is 3.50 eV with the supercell's settings. Unless it is said below, a deep level stays put while those edges move, so its depth changes by that edge's shift.", "The formation energies and levels are from single points in our DFT code with r²SCAN, at the same k-point, on the structures that VASP relaxed: the perfect cell's and the defect's at charges of +3, +2, +1, 0 and −1, and also as the trapped hole distorts it. The elements' energies are our DFT code's too, as the chemical potentials are. The structures, the spins, the orbitals that decide which states count and the relaxation that follows a capture are VASP's. So are r²SCAN's own gap and band edges above, and the energy by which the perfect crystal traps a carrier, which therefore compares only roughly with the energies here.", "With r²SCAN, VASP also ran the states that are stable or nearly so in a larger supercell, of 160 atoms whose images lie 15.8 Å apart, but not every run there finished and came to rest. So they all keep the first cell's energies.", "At the level (0/−1) the hole is localised on a pair of O that were 2.84 Å apart. Its energy is taken from the orbital that it empties, in the distorted cell with that orbital filled, since r²SCAN would spread it out, and moves with the valence-band top from r²SCAN to HSE06.", "At a charge of −1, it has 5 O at 2.13 to 2.52 Å, where La had 6 O at 2.41 to 2.46 Å (of which 1 O is now 2.97 Å away), and lies 0.3 Å off the site. At a charge of +1, it has 5 O at 2.01 to 2.31 Å, where La had 6 O at 2.41 to 2.46 Å (of which 1 O is now 3.25 Å away), and lies 0.7 Å off the site, and 2 O atoms have moved 0.8 to 1.1 Å towards the defect's site, and two O have formed a bond of 1.53 Å. At a charge of +2, with one unpaired electron and 86% of the atoms' spin on two O, it has 5 O at 2.02 to 2.19 Å, where La had 6 O at 2.41 to 2.46 Å (of which 1 O is now 2.76 Å away), and lies 0.7 Å off the site, and one O atom has moved 1.7 Å towards the defect's site, and two O have formed a bond of 1.36 Å. At a charge of 0 the defect has the localised hole. It is shared by two O, which close from 2.84 to 2.45 Å and hold 49% and 34% of its orbital.", "These energies put the crystal 23 meV per atom above its competing phases of other formulas, which is within the functional's error, so it is taken as level with them, which narrows the chemical potentials' range or fixes them.", "At a charge of 0 the defect can capture an electron from the conduction-band bottom, which frees 3.45 eV. The atoms then move, by 3.9 amu^½ Å in mass-weighted distance, and give 1.30 eV to phonons, so the emission peaks at 2.14 eV. Of that relaxation, 0.32 eV is the correction for the cell's size, mostly for the ions' polarisation beyond it. The motion and its forces are only those within the cell. By the forces that set off that motion, the phonons' mean energy is 52 meV, and so the Huang–Rhys factor is 25. That makes the band 0.61 eV wide at half its height in the cold, and 0.70 eV at 300 K. The two states' parabolas cross 0.88 eV up, which is the classical barrier to capture without light. Any error in HSE06's gap passes into these energies. Stiff modes rule the phonons' mean energy, so the Huang–Rhys factor is a lower bound. In our tests in GaN, this method's emission peaks were 0.15 to 0.9 eV too low.", "Much of the conduction-band bottom lies on La, whose 4f levels r²SCAN misplaces, so the defect's levels are less sure than usual.", "By this method a hole also traps itself in the perfect crystal, by 0.32 eV, so no more than the rest of its depth binds it to the defect.", "With the Fermi level at the valence-band top, the formation energy is 2.20 eV at a charge of +3. By these runs that charge is never stable, and in a larger cell the defect may not keep it.", "O₂ is taken as no richer than at 1000 K and 1 bar, and all else is at 0 K. With the Fermi level less than 0.68 eV below the conduction-band bottom its energy is below zero, so it would form until it had pushed the Fermi level back.", "The charges +1 and 0 are stable by 0.05 eV at most, which is within this method's error, so they may not all be stable. This Mg has no valence electron left to give once the defect's charge is −1, so at +1 the further holes are on the host's atoms. Only the nearest neighbours are listed, so longer bonds may be left out. HSE06 often makes so wide a gap too narrow, by a few tenths of an eV or, in the widest, by over 2 eV, so levels may lie further from one edge or both than is given, and one just inside the true gap may be missed. The edges' error also passes into the formation energies of charged states, and of those with a shallow or localised carrier.", "The remaining notes are on the crystal's structure and ground state.", "Another structure of this formula, one built by analogy in space group R-3, lies 20 meV per atom below the crystal."]}, "run_times": {"this_property": ["Our DFT code, r²SCAN single point (40 atoms, 3×3×3 k-mesh): 16 s on 4 vCPUs (AMD EPYC).", "Our DFT code, HSE06 single point with band energies (40 atoms, 2×2×2 k-mesh, bands at 1 k-point): 2.9 min on 16 vCPUs (AMD EPYC).", "Our DFT code, r²SCAN single point with band energies (40 atoms, 3×3×3 k-mesh, bands at 4 k-points): 8 s on 16 vCPUs (AMD EPYC).", "Our DFT code, r²SCAN DFPT Γ-point phonons, permittivity and Born charges with their ground state (40 atoms, 3×3×3 k-mesh, further k-points of its own for the field's response): 2.1 min on 16 vCPUs (AMD EPYC).", "pydefect, finite-size charge corrections, 52 runs: 2 to 7 s each on 4 vCPUs, summing to 2.7 min.", "Our DFT code, r²SCAN single point, 7 runs (80 atoms, 1 k-point): from 54 s (charged cell) to 3.1 min (spin-polarised, charged cell) on 4 vCPUs (Intel Xeon), summing to 12 min.", "Our DFT code, r²SCAN single point with band energies (40 atoms, 3×3×3 k-mesh, bands at 12 k-points): 54 s on 4 vCPUs (Intel Xeon).", "Its runs, timed or not, include those on the perfect crystal, and any on an element, but not those behind its hull of competing phases."]}}